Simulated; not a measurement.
{"formula": "Ca2Ag3Au", "space_group": "Cm", "property": "Mössbauer parameters", "of": {"nucleus": "197Au"}, "method": {"name": "r²SCAN", "program": "dft", "known_error": "Those of linear gold(I) were 11 to 38% too small, and those of square-planar gold(III) up to 1.9 mm/s off, most of all where the measured one is near zero."}, "notes": ["Spin–orbit coupling is left out, which can move the gradients at and beside Au. In our tests it moved some heavy elements' by next to nothing, and Bi's in Bi₂Se₃ by over half.", "The line was fitted to shifts from −1.47 to +2.45 mm/s, so one outside that range may be further off."], "values": {"sites": {"Au": {"isomer_shift_mm_per_s": null, "quadrupole_splitting_mm_per_s": 1.75, "Vzz_1e21_V_per_m2": 16.0, "asymmetry": 0.41, "Vzz_axis": "at 87° to its shortest bond (to Ag)"}}}, "structure": {"cell": {"a": 10.769, "b": 4.649, "c": 7.194, "beta": 130.66}, "sites": [["Ca", "2a", 0, 0, 0], ["Ca", "2a", 0.0924, 0, 0.596], ["Ag", "2a", 0.3808, 0, 0.5847], ["Ag", "2a", 0.385, 0, 0.1902], ["Ag", "2a", 0.7072, 0, 0.3999], ["Au", "2a", 0.7056, 0, 0.9933]], "relaxed_in": "r²SCAN", "starting_structure": "a calculated one from the Open Quantum Materials Database"}, "ground_state": {"method": "r²SCAN", "program": "dft", "energy_above_hull_meV_per_atom": 21, "magnetic_order": "none"}, "notes_on_the_results": {"notes": ["The parameters are for atoms at rest. Velocities are for the γ ray of 77.3 keV. The splitting has the sign of eQVzz, for the ground level's tabulated quadrupole moment Q of +547 mb (Stone, IAEA, INDC(NDS)-0833, 2021).", "At Au the isomer shift comes out as +5.09 mm/s.", "By Löwdin's projections in the DFT code, Au's d orbitals hold 9.75 electrons, and dxy + dx²−y² − (dxz + dyz)/2 − dz² is −0.01, with z along the axis of Vzz. These counts move charge from anions to cations, so they compare only between sites with like neighbours, and to about 0.03 electron. A positive imbalance makes Vzz more positive, but uneven p orbitals, which aren't counted, often outweigh it.", "The isomer shift is against a source in Pt, from the density at the nucleus by a straight line that is fitted to the measured shifts of 12 sites. It misses those by nearly a fifth of their range, so the shift isn't given as a value."]}, "run_times": {"this_property": ["r²SCAN single point with electric field gradients (6 atoms, 3,000 k-points): 82 s on 16 vCPUs (Intel Xeon).", "r²SCAN single point with electric field gradients on a coarser k-mesh as a check (6 atoms, 1,440 k-points): 3.0 min on 4 vCPUs (Intel Xeon).", "r²SCAN single point (6 atoms, 648 k-points): 42 s on 4 vCPUs (AMD EPYC).", "Together these used 36 vCPU-minutes."]}}